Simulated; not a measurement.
{"material": "amorphous Ni₆₈Si₂₇Ta₅", "nominal_atomic_percent": {"Ni": 68.0, "Si": 27.0, "Ta": 5.0}, "how_its_cells_were_made": "The learned potential PET-MAD-S 1.6 cooled 6 melts of about 100 atoms (starting temperature 1700 to 2000 K) at 18 to 180 K/ps, with its pressure corrected to DFT's, to 45% of their starting temperature, and then to 300 K in a few ps. VASP, in r²SCAN at one k-point, without spin, then relaxed each glass's atoms and volume at 0 K. So fast a quench leaves more disorder than a real glass has, and the composition may really crystallise or unmix.", "cell": "Number 5 of 6. One cell's values scatter about the glass's.", "atoms_in_the_cell": {"Ni": 67, "Si": 27, "Ta": 4}, "structure": {"method": "A learned potential's quench, relaxed in r²SCAN by VASP.", "cubic_cell_side_angstrom": 10.303, "positions_angstrom": {"Ni": [[9.73, 7.89, 8.92], [3.55, 6.99, 8.35], [9.28, 4.8, 6.44], [3.99, 5.76, 6.16], [8.03, 2.87, 2.59], [6.44, 1.0, 3.57], [3.5, 0.64, 5.52], [2.16, 2.14, 4.06], [0.6, 1.73, 9.52], [2.08, 7.18, 5.4], [4.57, 1.73, 0.31], [1.59, 8.07, 0.09], [10.16, 1.56, 3.09], [3.88, 8.56, 6.48], [7.79, 6.87, 7.58], [1.58, 10.17, 3.53], [5.13, 5.63, 9.83], [8.84, 7.12, 2.65], [1.25, 6.11, 8.85], [5.53, 3.01, 2.32], [10.22, 8.5, 4.92], [4.46, 2.79, 4.57], [0.96, 3.42, 5.75], [8.32, 6.86, 5.17], [10.11, 9.78, 7.11], [2.68, 0.24, 9.78], [0.42, 0.02, 1.15], [2.65, 4.69, 4.47], [7.06, 4.51, 8.53], [5.62, 8.88, 2.77], [7.98, 4.91, 3.96], [7.65, 8.98, 4.03], [10.13, 6.29, 0.6], [6.17, 9.26, 7.04], [1.86, 1.01, 7.46], [4.48, 5.41, 1.99], [7.22, 2.0, 0.25], [7.21, 8.85, 0.79], [1.97, 5.65, 2.17], [3.47, 8.83, 4.07], [8.79, 2.73, 8.82], [5.68, 7.43, 5.3], [6.83, 5.18, 6.06], [4.54, 9.36, 0.57], [5.23, 3.63, 6.92], [7.81, 2.93, 6.54], [3.24, 4.51, 8.29], [8.86, 0.15, 9.8], [7.73, 6.62, 10.1], [5.73, 7.87, 9.12], [6.91, 5.35, 1.78], [0.59, 1.01, 5.35], [8.48, 4.23, 0.3], [0.91, 7.9, 2.53], [1.8, 8.44, 7.83], [2.07, 1.9, 1.38], [3.43, 7.58, 1.89], [4.31, 1.35, 7.98], [5.43, 5.04, 4.15], [5.92, 1.36, 6.04], [0.74, 3.77, 8.13], [3.56, 3.88, 0.43], [6.13, 0.15, 9.29], [0.82, 3.73, 2.95], [7.93, 0.62, 7.54], [10.28, 6.95, 6.79], [8.27, 0.42, 1.99]], "Si": [[9.48, 2.1, 0.9], [5.62, 7.26, 1.06], [5.56, 6.07, 7.66], [2.5, 9.54, 1.58], [9.72, 9.53, 3.1], [2.71, 2.45, 9.18], [8.31, 8.74, 6.32], [9.39, 3.23, 4.55], [2.96, 6.14, 0.1], [6.46, 2.22, 8.32], [1.83, 9.43, 5.8], [6.11, 0.46, 1.39], [9.97, 1.9, 7.19], [4.11, 9.37, 8.52], [0.67, 9.81, 9.17], [3.78, 6.62, 3.94], [6.67, 3.1, 4.58], [3.13, 2.83, 6.43], [6.02, 3.81, 0.25], [3.23, 3.52, 2.62], [9.34, 4.89, 2.18], [1.73, 5.36, 6.72], [5.41, 9.73, 4.94], [9.32, 5.39, 8.76], [6.69, 6.85, 3.44], [7.69, 8.84, 8.79], [9.45, 8.46, 0.81]], "Ta": [[3.97, 0.87, 2.92], [8.45, 0.83, 5.04], [0.25, 5.87, 4.37], [1.02, 4.11, 0.31]]}}, "density": {"method": "The volume that VASP's r²SCAN gave after the learned potential's quench.", "known_error": "Against 31 measured amorphous metals it was 3% high on average, and its root-mean-square error in a change was 9%.", "g_per_cm3": 8.22}, "resistivity": {"method": "Calculated by the Kubo–Greenwood formula, in r²SCAN without spin, by our plane-wave PAW DFT code, at 500 eV on a shifted 3×3×3 mesh. The formula's delta function is broadened to a half-width of 0.1 eV at 1/e of its height. The conductivity is averaged over the axes. The structure is VASP's relaxed one, with no thermal motion, so the temperature enters only by the Fermi function. Spin–orbit coupling, localisation beyond the cell, and a real sample's impurities, voids and surfaces are left out.", "known_error": "It narrowly missed our bar on 93 measured amorphous metals with under 40% of Mn, Fe and Co. It was about 10% low on average, and the root-mean-square error of the logarithm was 26% (32% among films), against 53% for one constant. By a split made afterwards, the 71 that are based on transition metals give 21% against 28%, with 83% of clearly different pairs in the right order, where our bar is 85%. All ten that measure over 300 µΩ cm came out at 0.4 to 0.7 of that. Only one of the 93 held nitrogen, and none was a boride or phosphide of an early transition metal.", "cautions": ["Some of these results are doubtful; see the notes after them."], "at_300_k_microohm_cm": 151.0, "at_other_broadenings_microohm_cm": {"0.05 eV": 171.0, "0.2 eV": 145.0, "0.4 eV": 146.0}, "notes_on_the_results": {"cautions": ["In this cell, the program found no broadening at which the conductivity is level at 300 K.", "Among the checked alloys that were calculated at 100 to 200 µΩ cm, one constant did as well as this method (22%), so a small difference from another such alloy may not be real."]}}, "density_of_states": {"method": "Our sums over the same levels, in r²SCAN without spin, by our plane-wave PAW DFT code, each broadened by exp(−x²/s²) with s = 0.15 eV, and counting both spins.", "known_error": "It wasn't checked against measurements. A measured Sommerfeld coefficient is larger than the bare one, by the electrons' coupling to vibrations and spins.", "at_the_fermi_level_per_ev_and_atom": 0.55}, "run_times": ["r²SCAN ground state and Kubo–Greenwood sums in our DFT code (98 atoms): 179 s on 16 vCPUs (AMD EPYC)."]}